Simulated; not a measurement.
{"formula": "TaRhAl2", "space_group": "P4/mmm", "property": "optical response and colour of a metal", "method": {"name": "r²SCAN", "program": "dft", "known_error": "In our tests on 21 metals, its reflectance near 633 nm missed the measured one by 4 percentage points in the median, but by 19 to 28 in copper, TiN and AuAl₂, and in an earlier test by 38 in VN."}, "notes": ["The spectrum is that of independent particles, without local fields or spin–orbit coupling. The free electrons' damping isn't calculated, but taken as 0.1 eV. The transitions between bands are smeared by 0.1 eV, and their lifetimes, which would smooth peaks and dips, are left out.", "A reflectance is a flat surface's at normal incidence, and the colour is that of its mirror reflection in daylight. They and ε are means over polarisations. The film is free-standing and has that mean ε, and the sunlight is AM1.5G. The sphere is far smaller than the wavelength, and a value for a range is a mean over photon energy.", "The lowest plasmon is taken as the first energy at which ε₁ rises through zero with an ε₂ under 2, or under 5 if that zero is sharp. The strongest peak of energy loss can lie far higher. Over 8 eV ε₁ often grazes zero, so the plasmon can be many eV wide, and another zero could have counted. Its energy hasn't been tested against measurement."], "values": {"unscreened_plasma_energy_of_free_electrons_eV": 4.69, "least_unscreened_plasma_energy_over_polarisations_eV": 4.51, "polarisation_of_plasmon_and_onset": "none, as they are those of the mean ε", "lowest_plasmon_eV": 19.2, "interband_onset_eV": null, "reflectance_percent": {"450 nm": 52, "550 nm": 56, "633 nm": 56, "650 nm": 56}, "permittivity_at_633_nm": {"ε1": 0.8, "ε2": 24}, "interband_ε2": {"0.5 eV": 26, "0.75 eV": 33, "1 eV": 35, "1.25 eV": 32, "1.5 eV": 28, "2 eV": 24, "3 eV": 12, "5 eV": 7.7}, "colour_CIELAB": {"L*": 80, "a*": -1, "b*": 4, "C*": 4}, "sunlight_absorbed_by_an_opaque_piece_percent": 42, "daylight_through_a_10_nm_film_percent": 21, "width_of_hyperbolic_range_eV": 0.0, "absorption_of_a_small_sphere_in_water_um2_per_um3": {"400 to 700 nm": 15, "700 to 1350 nm": 4.7}, "mean_interband_ε2_from_800_to_2500_nm": 32}, "structure": {"cell": {"a": 2.926, "c": 6.932}, "sites": [["Ta", "1a", 0, 0, 0], ["Rh", "1b", 0, 0, 0.5], ["Al", "2h", 0.5, 0.5, 0.2838]], "relaxed_in": "r²SCAN", "starting_structure": "a calculated one from the Alexandria database"}, "ground_state": {"method": "r²SCAN", "program": "dft", "energy_above_hull_meV_per_atom": 39, "magnetic_order": "none"}, "notes_on_the_results": {"notes": ["The free electrons' plasma energy is 4.69 eV (4.8 across c and 4.5 along c). The mean ε₁ first rises through zero at 0.79 eV, but with an ε₂ of 38 that is too damped to count as a plasmon. The lowest zero that is sharp, or has little loss, is the plasmon at 19.20 eV.", "Up to 8 eV, the mean ε₂ of the transitions between bands has a local peak of 36 at 0.9 eV. It is already over 1 at 0.3 eV, the lowest energy that is looked at, so no onset is given. A clear window, in which it stays under 1 just above the plasmon, is looked for only where the plasmon lies under 5 eV.", "At 633 nm, by axis, ε is 2.7 + 23i across c and −3.1 + 25i along c. Depending on the polarisation, it reflects 54% across c and 59% along c, a contrast of 5 points.", "The absorption of a small sphere of it in water has no strong, clear peak between 0.5 and 5 eV, but rises to 66 μm² per μm³ by 5 eV. The sphere's plasmon needs ε₁ near −3.5 and a small ε₂.", "From 3.33 eV to 4.21 eV, ε₁ is negative for one polarisation and positive for another, and that is the widest of several such stretches. But to count as hyperbolic it has to be larger in size than ε₂ in both, and no such range is 0.05 eV wide. Within that stretch it comes nearest at 3.80 eV, where ε is −3.9 + 11i across c and 5.5 + 10i along c."]}, "run_times": {"this_property": ["r²SCAN single point with independent-particle optics (4 atoms, 968 k-points, 484-point k-mesh for the optics, 48 bands, k·p interpolation between the k-points): 25 s on 4 vCPUs (AMD EPYC)."]}}